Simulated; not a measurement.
{"formula": "RbLiZnPo2", "space_group": "I-4m2", "property": "spin–orbit splittings at the band edges", "method": {"name": "r²SCAN with spin–orbit coupling", "program": "dft", "known_error": "In our tests on 11 semiconductors with no atom heavier than tellurium, r²SCAN's split-off energies were typically 5% under the measured ones (in Carrier and Wei, arXiv:cond-mat/0403409), while its gaps are usually too narrow, and its spin splittings have had only one test against measurement (Sakano et al., arXiv:1205.3005)."}, "notes": ["The bands, and so the gap, were made self-consistent with spin–orbit coupling, with no atom moved.", "Coordinates of k are in the reciprocal axes of the conventional cell.", "The remaining notes are on the crystal's structure and ground state.", "Nearly all the compounds of Po from which the hull is built are copies of like elements' compounds, so a missing competing phase is likelier than usual.", "The ground state's two gaps alone don't show whether spin–orbit coupling has inverted the bands.", "Without spin–orbit coupling, the gap in r²SCAN+rVV10 of a compound of Pb, Bi or Po can be far wider than the real one, as it is in PbTe and Bi₂Te₃.", "With spin–orbit coupling a gap in r²SCAN+rVV10 is usually too narrow, unless the bands are inverted, so it needn't be nearer the real one than the gap without."], "caution": "Some of these results are doubtful; see the notes after them.", "values": {"r²SCAN_gap_without_the_coupling_eV": 1.18, "r²SCAN_gap_with_the_coupling_eV": 0.51, "valence_top_at": "near k = (0.01, 0, 0)", "conduction_bottom_at": "near k = (0.01, 0, 0)", "valence_spin_splitting_meV": 3, "valence_spin_splitting_coefficient_α_eV_Å": 0.19, "conduction_spin_splitting_meV": 3, "conduction_spin_splitting_coefficient_α_eV_Å": 0.42}, "structure": {"cell": {"a": 4.518, "c": 15.294}, "sites": [["Rb", "2a", 0, 0, 0], ["Li", "2c", 0, 0.5, 0.25], ["Zn", "2d", 0, 0.5, 0.75], ["Po", "4e", 0, 0, 0.3592]], "relaxed_in": "r²SCAN+rVV10", "starting_structure": "a guess, made by putting other elements into another crystal's structure, with its cell estimated from like compounds, by learned potentials and a fit to DFT's volumes"}, "ground_state": {"method": "r²SCAN+rVV10", "program": "dft", "energy_above_hull_meV_per_atom": 0, "magnetic_order": "none"}, "notes_on_the_results": {"notes": ["In so narrow a gap the coupling may have inverted the bands, which this calculation doesn't check.", "Without the coupling, neither edge is a threefold level that lies clear of the other bands, so no split-off energy is given.", "Spins at the valence edge: the band's two branches lie 2.7 meV apart. The edge lies 0.007 Å⁻¹ from Γ, where time reversal makes them meet, and under 1 meV higher than the band there. Near Γ they part by 2αk, with a linear coefficient α of 0.19 eV Å across [0 0 1] and next to nothing along it. The spins turn the opposite way to k as k goes round the point, in Dresselhaus's pattern. Their component along any one axis makes up at most 50% of their squared length, with each direction of k weighted by its splitting squared. Rashba's pattern makes up 0% of the spins' squared length, with the same weights.", "Spins at the conduction edge: the band's two branches lie 3.1 meV apart. The edge lies 0.004 Å⁻¹ from Γ, where time reversal makes them meet, and under 1 meV lower than the band there. Near Γ they part by 2αk, with a linear coefficient α of 0.42 eV Å across [0 0 1] and next to nothing along it. The spins turn the opposite way to k as k goes round the point, in Dresselhaus's pattern. Their component along any one axis makes up at most 50% of their squared length, with each direction of k weighted by its splitting squared. Rashba's pattern makes up 0% of the spins' squared length, with the same weights."]}, "run_times": {"this_property": ["r²SCAN single point, 2 runs (5 atoms): 5 s (75 k-points) and 13 s (243 k-points) on 4 vCPUs (Intel Xeon).", "r²SCAN single point with band energies, 2 runs (5 atoms, 75 k-points): 6 s (bands at 17 k-points) and 17 s (bands at 55 k-points) on 4 vCPUs.", "r²SCAN+SOC single point with band energies (5 atoms, 75 k-points, with a search for the band edges over many further k-points): 52 s on 16 vCPUs (Intel Xeon).", "Together these used 17 vCPU-minutes."]}}